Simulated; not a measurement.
{"formula": "FeGa4Al", "space_group": "I4/mcm", "property": "relaxed structure and formation energy", "method": {"name": "r²SCAN", "program": "dft", "known_error": "On magnetic metals in our tests, it missed measured formation enthalpies by 0.08 eV per atom and volumes by 2% on average. Its competing phases and elements may have used one too. Put on one zero, their energies agreed within 0.13 meV per atom in nine of ten, but about one magnetic run in fifty ended in another state."}, "notes": ["A learned potential took the relaxation's first steps, and DFT finished it. No distortion of lower symmetry was looked for, except any that an order of spins or orbitals brings, so the crystal may be unstable against one.", "The hull is built from a list of measured and predicted phases of these elements, in the same method. Most of those were relaxed by a learned potential and then loosely by DFT, which in a few left the potential's cell as it was.", "In our tests the cohesive energies of 22 transition metals missed by 0.4 eV per atom on average, and a compound carries its elements' errors in proportion.", "The states at the Fermi level are averaged over about 0.1 eV.", "The formation energy is relative to ferromagnetic bcc Fe, α-Ga and fcc Al.", "Our list of phases has no other structure of this formula, so none was compared.", "r²SCAN puts the magnetic metals Cr, Fe and Co too low in energy beside many of their compounds, so one that has been made can seem unstable, most of all where that element is among its competing phases. In our tests, the formation energies of CoSb, Co₂P, Zr₂Co, HfCo₂, FeGe, FeSi and Cr₃Si lay about 0.1 to 0.2 eV per atom above measured ones, but those of Pt's alloys with Cr or Fe (CrPt₃, FePt, FePt₃ and Fe₃Pt) lay about as far below.", "r²SCAN can give a metal moments that are too large, or that the real one lacks, and can choose the wrong order."], "values": {"formation_energy_eV_per_atom": -0.048, "energy_above_hull_meV_per_atom": 49, "cohesive_energy_eV_per_atom": 3.32, "band_gap_eV": 0.0, "states_at_fermi_level_per_eV_per_atom": 0.33, "unenhanced_sommerfeld_coefficient_mJ_per_K2_per_mol_of_atoms": 0.78, "density_g_per_cm3": 6.34, "volume_Å3_per_atom": 15.8, "magnetic_order": "ferromagnetic", "kind_of_order_is_decided_in_this_method": true, "net_moment_μB_per_formula_unit": 1.67, "dimensions_of_bonding": 3, "is_polar": false, "nearest_neighbours_Å": {"Fe–Al": 2.4, "Fe–Ga": 2.59}, "neighbours": {"Fe": "2 Al at 2.40 Å and 8 Ga at 2.59 Å", "Ga": "2 Fe at 2.59 Å, 5 Ga at 2.64 to 2.80 Å and 2 Al at 2.76 Å", "Al": "2 Fe at 2.40 Å (180° apart) and 8 Ga at 2.76 Å"}, "lowest_mixture_of_other_formulas": [{"formula": "Ga", "share_of_atoms": 0.417}, {"formula": "FeGa3", "space_group": "P4_2/mnm", "share_of_atoms": 0.333, "formation_energy_eV_per_atom": -0.103, "structure_is_from": "the Materials Project"}, {"formula": "FeAl2", "space_group": "I4/mmm", "share_of_atoms": 0.25, "formation_energy_eV_per_atom": -0.251, "structure_is_by_analogy": true}], "energy_above_that_mixture_meV_per_atom": 49}, "structure": {"cell": {"a": 6.287, "c": 9.59}, "sites": [["Fe", "4a", 0, 0, 0.25], ["Ga", "16l", 0.1541, 0.6541, 0.1446], ["Al", "4c", 0, 0, 0]], "relaxed_in": "r²SCAN", "before_relaxation": {"source": "a calculated one from the Alexandria database", "space_group": "I4/mcm", "cell": {"a": 6.313, "c": 9.636}, "sites": [["Fe", "4a", 0, 0, 0.25], ["Ga", "16l", 0.1564, 0.6564, 0.1433], ["Al", "4c", 0, 0, 0]]}}, "run_times": {"relaxation_and_ground_state": ["The learned potential PET-OMat, first guess at the structure, which DFT may not use (12 atoms): 7 s on 4 vCPUs (Intel Xeon).", "r²SCAN single point, 7 runs (12 atoms): from 9 s (245 k-points, light settings) to 23 s (200 k-points, spin-polarised, light settings) on 4 vCPUs (AMD EPYC), summing to 1.8 min.", "r²SCAN single point, 12 runs (spin-polarised): from 10 s (24 atoms, 128 k-points, light settings) to 58 s (48 atoms, 128 k-points) on 16 vCPUs (AMD EPYC), summing to 4.0 min.", "r²SCAN relaxation, 5 runs (spin-polarised): from 15 s (12 atoms, 200 k-points, 6 steps) to 43 s (48 atoms, 50 k-points, 5 steps) on 16 vCPUs (AMD EPYC), summing to 2.1 min.", "r²SCAN single point (12 atoms, 245 k-points, spin-polarised, light settings): 49 s on 4 vCPUs (AMD EPYC).", "r²SCAN single point with band energies (12 atoms, 8×8×8 k-mesh, bands at 114 k-points, spin-polarised): 26 s on 16 vCPUs (AMD EPYC).", "Together these used 1.9 vCPU-hours."]}}